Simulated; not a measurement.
{"formula": "Ni3Ge2", "space_group": "Cmcm", "property": "orbital make-up of the electronic states", "method": {"name": "r²SCAN, with Löwdin's projections of the states", "program": "our DFT code", "known_error": "In our tests on 61 crystals, our DFT code and VASP agreed within 0.05 eV on a centre and 1 point on a share nine times in ten, but another choice of orbitals often changes a share by 10 to 60% of itself, and typically moves a centre by 0.1 eV, or by 0.3 for an early metal's d and 0.7 for a metal's p."}, "notes": ["Our DFT code projects the states on free atoms' orbitals, made orthogonal by Löwdin's method, and our own script averages over energy, so counts and shares are approximate.", "A shell's centre is the mean energy of the middle 80% of its filled states, over all its element's atoms, and its marks are the means around their 10% and 90% points. Its count includes its share of the bonds, so a formally empty shell has one too.", "Energies are from the Fermi level, and states are counted down to −12 eV, or −17 for Ge 4s and Ge 4p. A shell may have gaps between its marks, so its centre is a mean and needn't be a level. Weight in a distant band can pull a mark far out, and the centre too.", "Densities of states are of both spins, and are converged to about 5%, except beside narrow peaks and in dips. Those at the Fermi level are averaged over about 0.1 eV, so beside a steep edge they take in its tail.", "The rest of the states lies in shells that aren't named, such as most elements' outer s, or in no orbital, as between the atoms. Most metals' empty p shells aren't projected on, so their neighbours' counts and shares take in part of that weight."], "caution": "The crystal's structure or ground state is in some doubt; see the notes after the results.", "values": {"filled_shells": {"Ni 3d": {"electrons_per_atom": 8.9, "centre_eV": -2.2, "lower_mark_eV": -3.9, "upper_mark_eV": -1.0}, "Ge 4s": {"electrons_per_atom": 1.5, "centre_eV": -9.34, "lower_mark_eV": -11.4, "upper_mark_eV": -4.1}, "Ge 4p": {"electrons_per_atom": 3.0, "centre_eV": -4.08, "lower_mark_eV": -7.2, "upper_mark_eV": -1.4}}, "states_at_the_fermi_level_per_eV_per_atom": 0.39, "mean_states_per_eV_per_atom_in_ranges_from_the_fermi_level": {"−1.5 to 0 eV": 1.06, "−0.3 to 0 eV": 0.45, "0 to 0.3 eV": 0.38, "0 to 1.5 eV": 0.38}, "shares_at_the_fermi_level_percent": {"Ni 3d": 61, "Ge 4p": 26, "Ge 4s": 6, "the rest": 7}, "states_at_the_fermi_level_per_eV_per_atom_of_its_element": {"Ni 3d": 0.4, "Ge 4s": 0.06, "Ge 4p": 0.25}}, "structure": {"cell": {"a": 3.237, "b": 11.33, "c": 6.972}, "sites": [["Ni", "4c", 0, 0.4699, 0.25], ["Ni", "8f", 0, 0.3422, 0.5574], ["Ge", "4a", 0, 0, 0], ["Ge", "4c", 0, 0.2572, 0.25]], "relaxed_in": "r²SCAN", "starting_structure": "a calculated one from the Open Quantum Materials Database"}, "ground_state": {"method": "r²SCAN", "program": "our DFT code", "energy_above_hull_meV_per_atom": 44, "magnetic_order": "none"}, "notes_on_the_results": {"notes": ["Within 1.5 eV of the Fermi level the density of states, per eV and atom and averaged over about 0.1 eV, is highest (2.91) at the lower end of that range. Within 1.5 eV of the Fermi level it is lowest (0.32) at +0.55 eV.", "The remaining notes are on the crystal's structure and ground state.", "The crystal lies 44 meV per atom above another structure of this formula, one built by analogy with a form of Ni₃Sn₂, in space group Pnma."]}, "run_times": {"this_property": ["Our DFT code, r²SCAN single point with density of states (10 atoms, 605 k-points, 4,410-point k-mesh for the density of states): 39 s on 16 vCPUs (AMD EPYC)."]}}